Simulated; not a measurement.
{"formula": "TiRh3", "space_group": "Pm-3m", "property": "relaxed structure and ground state", "method": {"name": "BLYP", "program": "dft", "in_general": "The crystal is relaxed with density functional theory in a plane-wave PAW code, using BLYP, a GGA functional, with spin. DFT starts from a learned potential's guess (PET-MAD or PET-OMat) where that lies near the starting structure, and from the starting structure too where the guess goes far. A few collinear magnetic orders are tried wherever a moment survives, and the relaxation keeps the starting symmetry unless such an order lowers it. All this is at 0 K, for perfectly ordered crystals, without zero-point energy, spin–orbit coupling, a Hubbard U or long-range dispersion forces."}, "structure": {"cell": {"a": 3.908}, "sites": [["Ti", "1a", 0, 0, 0], ["Rh", "3c", 0, 0.5, 0.5]], "relaxed_in": "BLYP", "starting_structure": "a measured one from the Crystallography Open Database", "before_relaxation": {"space_group": "Pm-3m", "cell": {"a": 3.822}, "sites": [["Ti", "1a", 0, 0, 0], ["Rh", "3c", 0, 0.5, 0.5]]}}, "values": {"volume_Å3_per_atom": 14.92, "density_g_per_cm3": 9.92, "formation_energy_eV_per_atom": -0.638, "band_gap_eV": 0.0, "magnetic_order": "none"}, "measured": ["Measured at an unlisted temperature: a = 3.822 Å (Transactions of the American Institute of Mining, Metallurgical and Petroleum Engineers 215, 976, 1959; COD 1537861). The relaxed volume is 6.9% larger."], "notes_on_the_results": {"notes": ["Relaxed TiRh₃: space group Pm-3m, 4 atoms in the primitive cell, 14.92 Å³ per atom, 9.92 g/cm³", "Neighbours: Ti has 12 Rh at 2.76 Å [cuboctahedron]. Rh has 4 Ti at 2.76 Å and 8 Rh at 2.76 Å [cuboctahedron]. The shortest Ti–Ti distance is 3.91 Å.", "Formation energy: −0.638 eV per atom, from hcp Ti (space group P6_3/mmc) and fcc Rh (space group Fm-3m).", "Magnetism: no moments. No lower state came from starting with parallel or opposed spins.", "Band gap (BLYP): none, so it is a metal. The density of states at the Fermi level, averaged over about 0.1 eV, is 1.00 per eV per atom."]}, "run_times": {"this_calculation": ["BLYP single point, 16 runs: from 3 s (4 atoms, 256 k-points, spin-polarised) to 18 s (8 atoms, 432 k-points, spin-polarised, light settings) on 4 vCPUs (Intel Xeon), summing to 1.9 min.", "BLYP relaxation, 2 runs (4 atoms): 4 s (686 k-points, 5 steps) and 9 s (3,456 k-points, 4 steps) on 4 vCPUs (Intel Xeon).", "BLYP single point with band energies (4 atoms, 686 k-points, bands at 140 k-points): 6 s on 4 vCPUs (Intel Xeon).", "Together these used 8.7 vCPU-minutes."]}}